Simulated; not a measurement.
{"formula": "Cs2NaLaCl6", "space_group": "Fm-3m", "property": "band gap under pressure", "method": {"name": "r²SCAN+rVV10, from cells of slightly less and more volume with the shape and atoms relaxed, at 0 K", "program": "dft", "known_error": "In our tests of r²SCAN on nine mostly stiff crystals without moments, the gap's dE/d ln V was on average 1.0 eV from the measured one and its dE/dP 7 meV per GPa, though a soft crystal's error per GPa can be many times that."}, "notes": ["The remaining notes are on the crystal's structure and ground state.", "The gap of a halide in r²SCAN+rVV10 is typically 25 to 35% too narrow, by our tests."], "structure": {"cell": {"a": 10.897}, "sites": [["Cs", "8c", 0.25, 0.25, 0.25], ["Na", "4a", 0, 0, 0], ["La", "4b", 0.5, 0.5, 0.5], ["Cl", "24e", 0.2471, 0, 0]], "relaxed_in": "r²SCAN+rVV10", "starting_structure": "a calculated one from the Materials Project"}, "values": {"gap_slope_with_pressure_meV_per_GPa": 110, "gap_slope_with_log_volume_eV": -2.49, "least_direct_gap_slope_with_log_volume_eV": -2.49, "hydrostatic_bulk_modulus_GPa": 22.6}, "ground_state": {"method": "r²SCAN+rVV10", "program": "dft", "energy_above_hull_meV_per_atom": 17, "band_gap_eV": 5.4, "magnetic_order": "none"}, "notes_on_the_results": {"notes": ["With 2% less and more volume (steps of 0.02 in ln V), and the shape and atoms relaxed, the pressure changes by +0.48 and −0.43 GPa, which is a bulk modulus of 22.6 GPa.", "The r²SCAN+rVV10 gap changes by +51 meV when squeezed and by −49 meV when stretched, so dE/d ln V is −2.49 eV and dE/dP is 110.2 meV per GPa.", "The gap stays direct, so the least direct gap has nearly the same slope."]}, "run_times": {"this_property": ["r²SCAN+rVV10 relaxation in a fixed cell, 3 runs (10 atoms, 5×5×5 k-mesh): from 5 s (1 step) to 11 s (3 steps) on 16 vCPUs (AMD EPYC), summing to 25 s.", "r²SCAN+rVV10 single point with band energies, 3 runs (10 atoms, 3×3×3 k-mesh, bands at 8 k-points): 8 to 11 s each on 4 vCPUs (AMD EPYC), summing to 28 s.", "Together these used 8.5 vCPU-minutes."]}}